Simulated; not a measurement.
{"formula": "RbZn2(BO3)Cl2", "space_group": "R32", "property": "elastic stiffness", "method": {"name": "r²SCAN, from the stresses under strains of about 1% with the atoms relaxed, at 0 K", "program": "dft", "known_error": "In our tests of r²SCAN on semiconductors and insulators without moments, the bulk modulus was typically 6% from the measured one (167 crystals), and the shear modulus 4%, mostly too high (57)."}, "notes": ["The constants are the independent ones, in Voigt's notation, with x along a and y in the plane of a and b.", "The first three moduli are a polycrystal's, as Hill's means of Reuss's and Voigt's bounds, and they give the sound speeds and the Debye temperature. The hydrostatic bulk modulus is a single crystal's, in the limit of zero pressure. The minimum conductivity is Cahill's estimate of what vibrations alone would carry in the same solid fully disordered, at high temperature, and isn't the crystal's.", "An elastically stable crystal can still have unstable vibrations.", "The remaining notes are on the crystal's structure and ground state.", "The gap in r²SCAN is typically 20 to 30% too narrow, by our tests."], "caution": "Some of these results are doubtful; see the notes after them.", "values": {"bulk_modulus_GPa": 34.7, "shear_modulus_GPa": 14.1, "young_modulus_GPa": 37.3, "poisson_ratio": 0.32, "elastically_stable": true, "elastic_constants_GPa": {"C11": 94.3, "C12": 38.8, "C13": 20.5, "C33": 28.8, "C44": 7.1, "C14": 3.9}, "density_g_per_cm3": 2.94, "hydrostatic_bulk_modulus_GPa": 27.6, "bulk_modulus_bounds_GPa": [27.6, 41.9], "shear_modulus_bounds_GPa": [10.6, 17.6], "universal_anisotropy_index": 3.8, "bulk_over_shear_modulus": 2.46, "young_moduli_along_x_y_z_GPa": [68.6, 68.6, 22.5], "linear_compressibilities_along_x_y_z_per_TPa": [2.77, 2.77, 30.8], "longitudinal_sound_speed_km_per_s": 4.27, "transverse_sound_speed_km_per_s": 2.19, "mean_sound_speed_km_per_s": 2.45, "debye_temperature_K": 262, "minimum_lattice_thermal_conductivity_W_per_m_K": 0.62}, "structure": {"cell": {"a": 4.972, "c": 27.379}, "sites": [["Rb", "3a", 0, 0, 0], ["Zn", "6c", 0, 0, 0.1926], ["B", "3b", 0, 0, 0.5], ["O", "9e", 0.7236, 0, 0.5], ["Cl", "6c", 0, 0, 0.275]], "relaxed_in": "r²SCAN", "starting_structure": "a calculated one from the Open Quantum Materials Database"}, "ground_state": {"method": "r²SCAN", "program": "dft", "energy_above_hull_meV_per_atom": 0, "magnetic_order": "none"}, "notes_on_the_results": {"notes": ["The crystal is so anisotropic that its polycrystal's moduli are only a rough guide."]}, "run_times": {"this_property": ["r²SCAN relaxation in a fixed cell for the elastic constants, 4 runs (9 atoms, 108 k-points, 5 steps): 14 to 20 s each on 16 vCPUs (AMD EPYC), summing to 68 s.", "r²SCAN relaxation in a fixed cell for the elastic constants (9 atoms, 108 k-points, 1 step): 9 s on 4 vCPUs (AMD EPYC).", "Together these used 19 vCPU-minutes."]}}